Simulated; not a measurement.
{"formula": "LuCd2SbO6", "space_group": "R3", "property": "refractive index and optical absorption", "method": {"name": "r²SCAN by independent particles, moved to HSE06's gap, without excitons, local fields, phonons or spin–orbit coupling", "program": "dft", "known_error": "In our tests on 54 crystals with direct gaps over 1.2 eV, it missed the refractive index measured below the gap by 3% on average, while Abbe numbers were about a quarter too high, and absorption near the edge was often only half the measured."}, "notes": ["If p, d or f levels of Sb form a band edge, spin–orbit coupling mixes them, which can brighten a weak or forbidden transition, though not one that parity forbids.", "r²SCAN puts lutetium's filled 4f level too high, so it may form the valence top here or mix into it, where a real crystal's doesn't.", "The onsets share the error of HSE06's gap. In our tests on 31 oxides and halides of Zn, Cd, Ga, In, Ge, Sn or Sb, HSE06's gap was nearly always narrower than the measured one, by 0.55 eV on average.", "The remaining notes are on the crystal's structure and ground state.", "The gap of an oxide of Zn, Cd, In or tetravalent Sn in r²SCAN is often half the real one."], "values": {"refractive_index_at_long_wavelengths": 1.99, "electronic_permittivity": 3.96, "refractive_index_at_589_nm": 2.03, "refractive_index_at_589_nm_by_polarisation": {"across c": 2.05, "along c": 2.0}, "birefringence_at_long_wavelengths": 0.041, "birefringence_at_589_nm": 0.043, "abbe_number": 31, "onset_of_direct_absorption_at_1_per_μm_eV": 3.84, "onset_above_band_gap_eV": 0.42, "onset_of_direct_absorption_at_10_per_μm_eV": 4.66, "direct_absorption_at_589_nm_per_μm": 0, "efficiency_of_an_ideal_solar_cell_0.5_μm_thick_by_direct_absorption_percent": 0.4}, "structure": {"cell": {"a": 5.567, "c": 14.372}, "sites": [["Lu", "3a", 0, 0, 0], ["Cd", "3a", 0, 0, 0.2251], ["Cd", "3a", 0, 0, 0.7291], ["Sb", "3a", 0, 0, 0.5044], ["O", "9b", 0.0331, 0.6296, 0.2574], ["O", "9b", 0.0606, 0.3414, 0.0982]], "relaxed_in": "r²SCAN", "starting_structure": "a guess, made by putting other elements into another crystal's structure, and relaxing or resizing it with learned potentials"}, "ground_state": {"method": "r²SCAN", "program": "dft", "energy_above_hull_meV_per_atom": 0, "magnetic_order": "none"}, "notes_on_the_results": {"notes": ["Every transition is moved up by 1.03 eV, which makes the least direct gap 3.42 eV, as in HSE06. That is also its band gap.", "The transition across r²SCAN's least direct gap, at Γ, is weak: its Kane energy 2|p|²/m is 0.21 eV, as a mean over polarisations (0.32 across c and 0.00 along c). That is summed over the 2 transitions within about 0.03 eV of the lowest. The first transition at that point whose mean Kane energy is 1 eV or more lies 0.39 eV higher.", "Direct absorption that is under 1 per μm, but can still matter in a thick piece, begins at the least direct gap of 3.42 eV.", "The polarisations' onsets lie close together: their spread, from where one reaches 1 per μm to where all do, is 0.07 eV.", "Up to 10 eV, the mean ε₂, smoothed by 0.1 eV, has peaks of 2.8 at 7.0 eV and 4.9 at 9.0 eV."]}, "run_times": {"this_property": ["HSE06 single point with band energies (10 atoms, 4×4×4 k-mesh, bands at 1 k-point): 25 s on 16 vCPUs (Intel Xeon).", "r²SCAN single point with independent-particle optics (10 atoms, 5×5×5 k-mesh, 92 bands, k·p interpolation between the k-points): 61 s on 4 vCPUs (Intel Xeon).", "r²SCAN single point with independent-particle optics (10 atoms, 5×5×5 k-mesh, 1 k-point for the optics, 20 empty bands): 30 s on 4 vCPUs (Intel Xeon).", "Together these used 13 vCPU-minutes."]}}